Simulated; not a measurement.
{"formula": "BeP2", "space_group": "C2/c", "property": "point defect", "of": {"defect": "O on P's site", "site": ["P", "8f", 0.1659, 0.064, 0.9158]}, "method": {"name": "HSE06 supercell at one k-point, with the atoms held where r²SCAN left them after a search in PBEsol, and corrected for its size", "program": "VASP 6.6.1, with our DFT code for the band gap and the permittivities, and pydefect 0.10.1 for the correction", "known_error": "Twenty donors' levels were 0.13 eV from measured ones on average, but the eight deeper than 0.1 eV were 0.3 off and the worst 1.2."}, "notes": ["Charges from +1 to −1 were calculated, in a supercell of 72 atoms whose images lie 10.0 Å apart. There, at one mean-value k-point, away from Γ, VASP relaxed eleven defect structures with PBEsol, and then, with r²SCAN, the best at each charge that the defect held. A relaxation stops, often at its first step in the second functional, once it is predicted to gain under 4 meV more in the first or 8 meV in the second, and that gain is counted. One that runs out of steps may have up to 50 meV left. The size correction (after Kumagai and Oba) uses a static permittivity of 9.2 to 9.4 by axis. Of three sites it is on the one that is lowest at a charge of +1, by 0.94 and 1.08 eV in PBEsol. Its other charges were started only there, and on another site its levels may differ. Of the five sites that P has, only three were calculated.", "Only the nearest neighbours are listed, so longer bonds may be left out."], "structure": {"cell": {"a": 10.041, "b": 10.04, "c": 7.923, "beta": 108.42}, "sites": [["Be", "8f", 0.0835, 0.1864, 0.0765], ["Be", "8f", 0.1703, 0.4394, 0.4269], ["P", "4e", 0, 0.067, 0.25], ["P", "4e", 0, 0.5578, 0.25], ["P", "8f", 0.0807, 0.312, 0.5796], ["P", "8f", 0.1659, 0.064, 0.9158], ["P", "8f", 0.2462, 0.3122, 0.2531]], "relaxed_in": "r²SCAN", "starting_structure": "a calculated one from the Materials Project"}, "values": {"host_band_gap_eV": 1.55, "stable_charges": [0, -1], "transition_levels": [{"charges": "0/-1", "above_valence_band_eV": 0.93, "below_conduction_band_eV": 0.62}]}, "ground_state": {"method": "r²SCAN", "program": "our DFT code", "energy_above_hull_meV_per_atom": 0, "magnetic_order": "none"}, "notes_on_the_results": {"notes": ["VASP then ran HSE06 on three of the defect's structures and on the perfect cell, with the atoms held. Those are the states that were stable in r²SCAN or might become so, and the hybrid hasn't tested any other charge. The valence-band top is the perfect cell's highest level, moved by r²SCAN's step from its k-point to the true top, and the gap of 1.5 eV is HSE06's by our DFT code.", "As the Fermi level rises through the gap, the defect's charge goes from 0 to −1. (0/−1) lies 0.93 eV above the valence-band top and 0.62 eV below the conduction-band bottom. No positive state was found to be stable in the gap (though the crossing (+1/0) lies only 0.18 eV inside the valence band).", "Counting from the valence-band top, the study from r²SCAN's energies, in the same gap, has (0/−1) at 0.97 eV. Not all of that study's levels are settled.", "At a charge of 0, with one unpaired electron and 60% of the atoms' spin on one P, it has 2 Be at 1.68 Å and 1 P at 1.74 Å, where P had 2 Be at 2.12 Å and 2 P at 2.20 Å, and lies 0.5 Å off the site. At a charge of −1, it has 2 Be at 1.67 Å and 1 P at 1.73 Å, where P had 2 Be at 2.12 Å and 2 P at 2.20 Å, and lies 0.6 Å off the site.", "The remaining notes are on the crystal's structure and ground state.", "At its size, the gap in r²SCAN is typically 20 to 40% too narrow, by our tests, and can be under half the real one."]}, "run_times": {"this_property": ["Our DFT code, r²SCAN single point (24 atoms, 32 k-points): 19 s on 4 vCPUs (Intel Xeon).", "Our DFT code, HSE06 single point with band energies (24 atoms, 45 k-points, bands at 4 k-points): 2.4 min on 16 vCPUs (AMD EPYC).", "Our DFT code, r²SCAN single point with band energies (24 atoms, 48 k-points, bands at 4 k-points): 22 s on 4 vCPUs (Intel Xeon).", "Our DFT code, r²SCAN DFPT Γ-point phonons, permittivity and Born charges with their ground state (24 atoms, 60 k-points, further k-points of its own for the field's response): 52 s on 16 vCPUs (AMD EPYC).", "pydefect, finite-size charge corrections, 12 runs: 2 to 3 s each on 4 vCPUs (AMD EPYC), summing to 28 s.", "Its runs, timed or not, include those on the perfect crystal, and the semilocal search for the defect's structures."]}}